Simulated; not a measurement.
{"formula": "BaAl4S7", "space_group": "Pmn2_1", "property": "point defect", "of": {"defect": "S vacancy", "site": ["S", "2a", 0, 0.856, 0.5152]}, "method": {"name": "DD-RSH-CAM supercell at one k-point, with the atoms held where r²SCAN left them after a search in PBEsol, and corrected for its size", "program": "VASP 6.6.1, with our DFT code for the band gap and the permittivities, and pydefect 0.10.1 for the correction", "known_error": "Seven anion vacancies' levels were 0.2 eV from measured ones on average."}, "notes": ["The remaining notes are on the crystal's structure and ground state.", "The gap in r²SCAN is typically 20 to 30% too narrow, by our tests."], "caution": "Some of these results are doubtful; see the notes after them.", "values": {"host_band_gap_eV": 4.92, "stable_charges": [2, 0], "further_charges_may_be_stable": true, "transition_levels": [{"charges": "+2/0", "above_valence_band_eV": 2.17, "below_conduction_band_eV": 2.75}]}, "structure": {"cell": {"a": 14.908, "b": 6.253, "c": 5.924}, "sites": [["Ba", "2a", 0, 0.1566, 0], ["Al", "4b", 0.1194, 0.6711, 0.4009], ["Al", "4b", 0.2479, 0.1848, 0.4179], ["S", "2a", 0, 0.856, 0.5152], ["S", "4b", 0.1168, 0.3283, 0.5058], ["S", "4b", 0.1193, 0.6939, 0.0232], ["S", "4b", 0.2511, 0.1672, 0.0286]], "relaxed_in": "r²SCAN", "starting_structure": "a measured one from the Crystallography Open Database"}, "ground_state": {"method": "r²SCAN", "program": "our DFT code", "energy_above_hull_meV_per_atom": 0, "magnetic_order": "none"}, "notes_on_the_results": {"notes": ["Charges from +2 to 0 were calculated, in a supercell of 96 atoms whose images lie 12.5 Å apart. There, at one mean-value k-point, away from Γ, VASP relaxed nine defect structures with PBEsol, and then, with r²SCAN, the best at each charge that the defect held. A relaxation stops, often at its first step in the second functional, once it is predicted to gain under 4 meV more in the first or 8 meV in the second, and that gain is counted. One that runs out of steps may have up to 50 meV left. The size correction (after Kumagai and Oba) uses a static permittivity of 11.4 to 14.5 by axis. Of three sites it is on the one that is lowest at a charge of +2, by 0.39 and 0.89 eV in PBEsol. Its other charges were started only there, and on another site its levels may differ. Of the four sites that S has, only three were calculated.", "VASP then ran DD-RSH-CAM on three of the defect's structures and on the perfect cell, with the atoms held. Those are the states that were stable in r²SCAN or might become so, and the hybrid hasn't tested any other charge. The valence-band top is the perfect cell's highest level, moved by r²SCAN's step from its k-point to the true top, and the gap of 4.9 eV is DD-RSH-CAM's by our DFT code. DD-RSH-CAM's share of exact exchange falls from 100% at short range to 22% at long range, which is the inverse of the crystal's electronic permittivity, and is half way between at 0.4 Å.", "As the Fermi level rises through the gap, the defect's charge seems to go from +2 to 0. (+2/0) lies 2.17 eV above the valence-band top and 2.75 eV below the conduction-band bottom. It takes more than one electron at once (negative U), and there the charge +1 lies 0.43 eV higher. No negative state was found to be stable in the gap.", "Counting from the valence-band top, the study from r²SCAN's energies, in HSE06's gap of 4.2 eV, has (+2/0) at 1.69 eV. That puts (+2/0) 2.47 eV below HSE06's conduction-band bottom.", "At a charge of +2, its 2 nearest Al (at first 2.23 Å away) move about 0.85 Å outwards. At a charge of 0, its 2 nearest Al (at first 2.23 Å away) move about 0.35 Å inwards.", "No run was made at a negative charge, since the search stops where PBEsol shows no level of the defect's own for more electrons, so such a state isn't ruled out.", "The study in r²SCAN has these doubts, which the hybrid hasn't tested. With the Fermi level at the conduction-band bottom, Al on S's site and a distant vacancy of Al together cost 2.7 eV less, so there this vacancy may turn into such a pair. A separate search, for the crystal's doping limits, found this defect lower, with a formation energy at the valence-band top of 4.95 eV at a charge of −1 and 8.39 eV at −2, though perhaps on another site. So a stable charge or a level may be missing or wrong here."]}, "run_times": {"this_property": ["Our DFT code, r²SCAN DFPT permittivity and Born charges with their ground state (24 atoms, 18 k-points, further k-points of its own for the field's response): 18 s on 16 vCPUs (AMD EPYC).", "Our DFT code, RPA@r²SCAN dielectric matrix at one q-point with its ground state (24 atoms, 2 k-points, 2,304 empty bands, 100 eV screening cutoff): 2.2 min on 16 vCPUs (AMD EPYC).", "Our DFT code, DD-RSH-CAM single point (24 atoms, 12 k-points): 2.4 min on 16 vCPUs (Intel Xeon).", "Our DFT code, DD-RSH-CAM's screened stand-in single point with band energies (24 atoms, 12 k-points, bands at 3 k-points): 2.4 min on 16 vCPUs (AMD EPYC).", "Our DFT code, r²SCAN single point (24 atoms, 18 k-points): 18 s on 4 vCPUs (AMD EPYC).", "Our DFT code, HSE06 single point with band energies (24 atoms, 12 k-points, bands at 3 k-points): 92 s on 16 vCPUs (AMD EPYC).", "Our DFT code, r²SCAN single point with band energies (24 atoms, 36 k-points, bands at 4 k-points): 26 s on 4 vCPUs (AMD EPYC).", "Our DFT code, r²SCAN DFPT Γ-point phonons, permittivity and Born charges with their ground state (24 atoms, 18 k-points, further k-points of its own for the field's response): 72 s on 16 vCPUs (AMD EPYC).", "Our DFT code, r²SCAN DFPT Γ-point phonons with their ground state (24 atoms, 72 k-points): 2.1 min on 16 vCPUs (AMD EPYC).", "pydefect, finite-size charge corrections, 10 runs: 2 to 5 s each on 4 vCPUs, summing to 32 s.", "Its runs, timed or not, include those on the perfect crystal, and the semilocal search for the defect's structures."]}}